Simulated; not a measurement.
{"property": "formation energy and charge levels of a defect in a 2D semiconductor or insulator", "host": "monolayer GeSe (puckered)", "formula": "GeSe", "defect": "Sn on a site of Ge beside a vacancy on a site of Se across the layer", "symbol": "Sn_Ge–v_Se(across)", "series": ["Atoms on a site of Ge, beside a vacancy on a site of Se across the layer, in monolayer GeSe, with what is put in changing", "Monolayers with Sn on the site of a cation beside a vacancy on the site of an anion across the layer, with the host changing"], "method": "Plane-wave PAW DFT in our DFT code, on a free-standing monolayer that repeats only in its plane, with no symmetry and no vibrations. r²SCAN+rVV10 made 84 rough relaxations in a cell of 48 sites at one k-point, from different sites, remade bonds, random moves and net spins, and from the lowest neutral shapes among 120 relaxations in a learned potential. The search had no starts from the learned potential PET-MAD. In 3,051 other cases its starts gave a neutral form over 0.1 eV (4% of a typical gap) below the other first starts' in 1.0%, and such a form of another defect in 2.4%. That test covered only neutral states. r²SCAN+rVV10 relaxed the lowest few at each charge in the main cell of 100 sites at Γ, and HSE06, which has no dispersion here, relaxed the lowest few of those, and each charge's shape at the next. r²SCAN+rVV10 also tried HSE06's lowest. rev-vdW-DF2 relaxed only r²SCAN+rVV10's lowest, or failing that HSE06's. Each of these three functionals has its own lattice, which is held. Forces were brought under 0.025 eV/Å. The charges from −2 to +2 were tried. The screened hybrid is a single point on HSE06's structure. It is r²SCAN with a share of exact exchange that follows the sheet's calculated screening, from 8% at short range to 100% at long range. Spin–orbit coupling is only in the values that name it, which are single points with any moment along the normal. Each listed charge's lowest state in the main cell was tested by our DFT code's search for lower electronic states. A charged cell is corrected to a lone defect by our own form of the dielectric-slab correction (after Komsa and others, Phys. Rev. X 4, 031044), with r²SCAN+rVV10's static polarisabilities and the far atoms' potentials.", "lab_check_and_known_error": "This kind missed its lab check for levels, sites and ionisation energies, and passed it for the type of doping. The levels were measured by tunnelling in Mo and W dichalcogenides on substrates, while these sheets are free, and are themselves uncertain by 0.1 to 0.35 eV. With spin–orbit shifts added, HSE06's one-electron levels missed 21 measured depths by 0.30 eV on average (14% of the gap, against a mark of 10%), mostly by being shallower, and ordered 87% of clearly different pairs rightly. Its charge transition levels missed 12 by 0.29 eV (15%), the screened hybrid's by 0.27 (14%), and both ordered only 55% rightly. HSE06 had the measured type of doping in 24 of 26 cases, and the site, shape or spin in 10 of 14, some of them measured on thicker crystals, and two hosts' ionisation energies missed by 3% on average. Before doubtful measurements were set aside those were 25 of 29, 10 of 15 and, for three hosts, 6%. No formation energy was checked against a measurement. In r²SCAN+rVV10, and mostly in Mo and W dichalcogenides, a cell about twice as large moved formation energies and levels by 0.02 eV on average (under 1% of the mean energy or gap), though a shallow carrier's can move by 0.2. In that functional VASP repeated 49 formation energies to 0.02 eV on average (0.7% of their mean size), and 99 levels to under 0.01 eV (0.3% of the gap). In 59 cases from across this kind, a search with three times the starts found an HSE06 state that was over 0.1 eV lower (4% of a typical gap) at 10 of 195 charges, by up to 0.85 eV, though at none in a Mo or W dichalcogenide.", "definitions": "A defect counts as named while its guests stay near their sites and no other atom leaves its own by most of a bond. Other defects of the same atoms, such as swaps, weren't searched in full. Charge transition levels are thermodynamic, between the lowest shapes and spins found at each charge, and include the weakly screened energy of charging a sheet in vacuum. Of the band gaps, only the screened hybrid's and G₀W₀'s have that energy too, so a level just beyond another method's edge (a negative depth) can be inside a free sheet's gap. The screened hybrid's depths can be a few tenths of an eV too large, as its gap is mostly wider than G₀W₀'s and lacks spin–orbit coupling. A substrate or a dielectric would narrow the gap, and make donors and acceptors shallower. A carrier spreads over the cell if its mean weight on the outer half of the atoms is over 60% of that on all. A charge that is only such a carrier isn't counted, and a method that doesn't hold a charge has no value for its levels. A defect that is positive at mid-gap acts as a donor, and one that is negative as an acceptor, while a neutral one may still be a deep trap. There two charges are given where a level lies within 0.1 eV, and a neutral defect's spread carrier counts as given up. The screening length is 2π times the in-plane polarisability. One-electron levels are Kohn–Sham eigenvalues above that method's valence band, aligned by the far atoms with no charge correction. They're among the ten bands on either side of the last filled one, less those that spread over the cell. Without spin or spin–orbit coupling each holds two electrons. HSE06's solid reservoirs have r²SCAN+rVV10's cells, which are scaled to its own minimum unless they hold layers, chains or molecules. In a limit that is rich in one of the host's elements, the monolayer sets the other's, and no further compound is considered. A method in which the monolayer is unstable against its elements has no such limits. Heights count from the bent sheet, and nearest atoms are in Å from the defect's middle, with z along the normal. Moments are Hirshfeld's. A small v is a vacancy.", "notes": ["Sn_Ge–v_Se(across)(+2) fits the model of its charge poorly, so its correction is less sure.", "Sn_Ge–v_Se(across)(+1) ended with another shape in rev-vdW-DF2 than it started with.", "Sn_Ge–v_Se(across)(-2) fits the model of its charge poorly, so its correction is less sure.", "In HSE06 the charge +1 is stable over less than 0.15 eV, which is within the method's error.", "In the screened hybrid the charge -2 is stable over less than 0.15 eV, which is within the method's error."], "host_values": {"lattice_constants_Å": {"HSE06": [3.798, 4.605], "r²SCAN+rVV10": [3.765, 4.633], "rev-vdW-DF2": [3.96, 4.285]}, "bonds_in_HSE06_Å": {"Ge–Se": [2.52, 2.57]}, "band_gap_eV": {"HSE06": 1.91, "screened hybrid": 2.65, "r²SCAN+rVV10": 1.61, "rev-vdW-DF2": 1.19, "r²SCAN+rVV10 with spin–orbit coupling": 1.57, "G₀W₀ from r²SCAN, on HSE06's structure": 2.65}, "valence_band_from_the_vacuum_eV": {"HSE06": -5.12, "screened hybrid": -5.51, "r²SCAN+rVV10": -4.99, "rev-vdW-DF2": -4.71, "r²SCAN+rVV10 with spin–orbit coupling": -4.97}, "static_screening_length_in_r²SCAN+rVV10_Å": 46.0, "carriers_trapped_by_the_perfect_sheet": {"about": "In the same cells and methods, the sheet with no defect was searched for a pair of holes or of electrons that traps itself, from joined atoms and broken bonds, and in HSE06 for a single carrier, from a few distortions. A positive depth means that they are lower trapped than in the band, and a negative one that the state is metastable. No barrier to trapping was calculated, and none of this was checked against a measurement.", "states": [{"carriers": "an electron", "structure_in_HSE06": "No bond is made or broken. The largest moment is 0.23 μB, on Ge.", "transition": "(0/-1)", "below_the_conduction_band_eV": {"HSE06": -0.34, "screened hybrid": 0.04}}, {"carriers": "two electrons", "structure_in_HSE06": "Of the host's atoms, these have drawn together: Ge–Ge from 3.94 to 2.61 Å, Ge–Se from 3.45 to 2.61 Å and Ge–Se from 3.45 to 2.74 Å. Of the host's atoms, these have drawn apart: Ge–Se from 2.57 to 3.12 Å, Ge–Se from 2.57 to 3.16 Å and Ge–Se from 2.57 to 3.47 Å. The sheet bends by 0.3 Å across the cell.", "transition": "(0/-2)", "below_the_conduction_band_eV": {"HSE06": -0.17, "screened hybrid": 0.22, "r²SCAN+rVV10": -0.33}}]}, "formation_energy_eV_per_formula_unit": {"HSE06": -0.36, "r²SCAN+rVV10": -0.17, "rev-vdW-DF2": -0.29}}, "formation_energy_when_neutral_eV": {"from α-Sn, diamond-structure Ge and solid Se (P3_121)": {"HSE06": 1.61, "r²SCAN+rVV10": 1.59, "rev-vdW-DF2": 1.7}, "on the two limits": "They are lower bounds, since a guest's own compounds with the host's elements may form first, which can raise them by several eV.", "Ge-rich, with Sn from α-Sn": {"HSE06": 1.25, "r²SCAN+rVV10": 1.42, "rev-vdW-DF2": 1.41}, "Se-rich, with Sn from α-Sn": {"HSE06": 1.25, "r²SCAN+rVV10": 1.42, "rev-vdW-DF2": 1.41}}, "energy_to_part_it_into_its_two_neutral_defects_eV": {"HSE06": 0.0, "r²SCAN+rVV10": -0.08, "rev-vdW-DF2": -0.04}, "charge_with_the_Fermi_level_at_mid_gap": {"HSE06": "0", "screened hybrid": "0", "r²SCAN+rVV10": "0", "rev-vdW-DF2": "0"}, "charges_stable_within_the_gap": {"HSE06": [1, 0, -1], "screened hybrid": [1, 0, -1, -2]}, "charge_transition_levels": [{"transition": "(+2/+1)", "from_the_vacuum_eV": {"HSE06": -5.42, "screened hybrid": -5.6, "r²SCAN+rVV10": -5.63, "rev-vdW-DF2": -5.22, "r²SCAN+rVV10 with spin–orbit coupling": -5.63}, "above_the_valence_band_eV": {"HSE06": -0.31, "screened hybrid": -0.08, "r²SCAN+rVV10": -0.64, "rev-vdW-DF2": -0.51, "r²SCAN+rVV10 with spin–orbit coupling": -0.66}, "below_the_conduction_band_eV": {"HSE06": 2.22, "screened hybrid": 2.74, "r²SCAN+rVV10": 2.25, "rev-vdW-DF2": 1.7, "r²SCAN+rVV10 with spin–orbit coupling": 2.23}}, {"transition": "(+1/0)", "from_the_vacuum_eV": {"HSE06": -4.99, "screened hybrid": -5.03, "r²SCAN+rVV10": -5.04, "rev-vdW-DF2": -4.67, "r²SCAN+rVV10 with spin–orbit coupling": -5.04}, "above_the_valence_band_eV": {"HSE06": 0.13, "screened hybrid": 0.48, "r²SCAN+rVV10": -0.05, "rev-vdW-DF2": 0.04, "r²SCAN+rVV10 with spin–orbit coupling": -0.07}, "below_the_conduction_band_eV": {"HSE06": 1.78, "screened hybrid": 2.17, "r²SCAN+rVV10": 1.66, "rev-vdW-DF2": 1.15, "r²SCAN+rVV10 with spin–orbit coupling": 1.64}}, {"transition": "(0/-1)", "from_the_vacuum_eV": {"HSE06": -3.53, "screened hybrid": -3.66, "r²SCAN+rVV10": -3.64, "rev-vdW-DF2": -3.83, "r²SCAN+rVV10 with spin–orbit coupling": -3.64}, "above_the_valence_band_eV": {"HSE06": 1.59, "screened hybrid": 1.86, "r²SCAN+rVV10": 1.35, "rev-vdW-DF2": 0.88, "r²SCAN+rVV10 with spin–orbit coupling": 1.33}, "below_the_conduction_band_eV": {"HSE06": 0.32, "screened hybrid": 0.8, "r²SCAN+rVV10": 0.26, "rev-vdW-DF2": 0.31, "r²SCAN+rVV10 with spin–orbit coupling": 0.24}}, {"transition": "(-1/-2)", "caution": "Some of these results are doubtful; see the notes after them.", "from_the_vacuum_eV": {"HSE06": -3.2, "screened hybrid": -3.22, "r²SCAN+rVV10": -3.19, "rev-vdW-DF2": -3.43, "r²SCAN+rVV10 with spin–orbit coupling": -3.2}, "above_the_valence_band_eV": {"HSE06": 1.91, "screened hybrid": 2.3, "r²SCAN+rVV10": 1.79, "rev-vdW-DF2": 1.28, "r²SCAN+rVV10 with spin–orbit coupling": 1.77}, "below_the_conduction_band_eV": {"HSE06": 0.0, "screened hybrid": 0.36, "r²SCAN+rVV10": -0.19, "rev-vdW-DF2": -0.1, "r²SCAN+rVV10 with spin–orbit coupling": -0.2}, "notes_on_the_results": {"caution": ["In HSE06 and the screened hybrid the perfect sheet's own level for trapped electrons is deeper than this one or within 0.2 eV of it, so in this step the defect holds them little better, if at all. At the charge -2 the same atoms were 0.6 eV lower as another defect, in r²SCAN+rVV10's rough search, which isn't counted."]}}], "agreement_of_the_methods": "HSE06, r²SCAN+rVV10 and rev-vdW-DF2 agree on the sign of the formation energy from the elements, and span 0.11 eV, or 6% of the largest. HSE06, screened hybrid, r²SCAN+rVV10 and rev-vdW-DF2 agree on its charge at mid-gap. From the vacuum, the 4 functionals' (+2/+1) levels span 0.41 eV, or 21% of HSE06's gap. From the vacuum, the 4 functionals' (+1/0) levels span 0.37 eV, or 19% of HSE06's gap. From the vacuum, the 4 functionals' (0/-1) levels span 0.30 eV, or 16% of HSE06's gap. From the vacuum, the 4 functionals' (-1/-2) levels span 0.24 eV, or 13% of HSE06's gap.", "states": [{"charge": 2, "method": "HSE06", "net_spin_μB": 0, "structure": "One Sn lies 0.81 Å outwards from a site of Ge, with 2 Se at 2.66 Å. A site of Se is empty, and around it Ge–Ge is 4.28 Å, against 3.80 Å in the perfect sheet. The two sites are 2.53 Å apart. Of the host's atoms, these have drawn together: Ge–Se from 3.45 to 2.75 Å (×2).", "Bader_charges_e": ["Sn +0.94"], "one_electron_levels_in_the_gap_eV": {"HSE06": ["1.40: empty, 50% on Ge, 27% on Se, 23% on Sn", "1.67: empty, 48% on Ge, 27% on Sn, 25% on Se"], "r²SCAN+rVV10 with spin–orbit coupling": ["0.95 (×2): empty", "1.26 (×2): empty", "1.45 (×2): empty"]}, "charge_correction_eV": 2.26, "nearest_atoms": ["Sn 0.00 -0.28 2.13", "Se 1.95 -1.79 1.15", "Se -1.94 -1.81 1.15", "Ge 2.14 2.49 -1.16", "Ge -2.14 2.49 -1.17", "Ge 1.86 -2.56 -1.31", "Ge -1.86 -2.56 -1.31", "Se -1.83 2.61 1.29", "Se 1.84 2.61 1.30", "Se -3.81 0.60 -1.17", "Se 3.82 0.60 -1.17", "Ge -3.86 -0.09 1.28", "Ge 3.87 -0.08 1.28"]}, {"charge": 1, "method": "HSE06", "net_spin_μB": 1, "structure": "One Ge lies 0.72 Å inwards and 0.74 Å sideways from a site of Ge, with 2 Se at 2.48 and 2.52 Å and 1 Sn at 2.95 Å. One Sn lies 0.28 Å outwards and 0.17 Å sideways from a site of Ge, with 2 Se at 2.69 and 2.71 Å and 1 Ge at 2.95 Å. A site of Se is empty. The sheet bends by 0.3 Å across the cell.", "largest_moments_μB": ["Sn 0.38", "Ge 0.38"], "Bader_charges_e": ["Ge +0.49", "Sn +0.73"], "one_electron_levels_in_the_gap_eV": {"HSE06": ["0.96: down, empty, 48% on Ge, 33% on Sn, 19% on Se"], "r²SCAN+rVV10 with spin–orbit coupling": ["0.58: empty"]}, "charge_correction_eV": 0.57, "nearest_atoms": ["Ge -0.86 0.98 -0.28", "Sn 0.35 -0.76 1.78", "Se -3.06 -0.17 -0.68", "Se 2.42 -2.34 1.11", "Se -1.42 2.32 1.73", "Se -1.47 -2.76 1.57", "Ge 2.62 1.97 -1.05", "Se 0.41 4.36 -0.91", "Ge 2.35 -3.09 -1.32", "Ge -1.38 -3.08 -0.96", "Se -3.26 4.38 -0.93", "Se 2.37 2.13 1.41", "Ge -5.00 1.58 -0.94", "Ge -3.32 -0.98 1.72", "Ge 0.53 3.98 1.59", "Ge 4.33 -0.63 1.33", "Se 4.34 0.09 -1.10"]}, {"charge": 0, "method": "HSE06", "net_spin_μB": 0, "structure": "One Ge lies 1.17 Å inwards and 1.06 Å sideways from a site of Ge, with 2 Se at 2.47 and 2.52 Å, 1 Ge at 2.62 Å and 1 Sn at 2.82 Å. One Ge lies 0.14 Å outwards and 1.27 Å sideways from a site of Ge, with 2 Se at 2.53 and 2.64 Å and 1 Ge at 2.62 Å. From it, that site's other neighbours are 1 Se at 3.79 Å. One Sn lies 0.70 Å outwards and 0.23 Å sideways from a site of Ge, with 2 Se at 2.72 Å and 1 Ge at 2.82 Å. A site of Se is empty. The sheet bends by 0.5 Å across the cell.", "Bader_charges_e": ["Ge +0.26", "Ge +0.58", "Sn +0.71"], "one_electron_levels_in_the_gap_eV": {"HSE06": [], "r²SCAN+rVV10 with spin–orbit coupling": ["1.42 (×2): empty", "1.52 (×2): empty"]}, "nearest_atoms": ["Ge -1.07 -0.02 0.27", "Ge 0.79 1.14 -1.16", "Sn -0.06 -1.69 2.31", "Se -3.29 -0.87 -0.56", "Se -1.80 1.63 1.97", "Se 1.81 1.31 1.15", "Se 1.97 -3.22 1.34", "Se 3.86 -1.10 -1.08", "Se 0.05 3.62 -0.65", "Se -1.92 -3.60 1.78", "Ge 1.89 -3.75 -1.10", "Se 3.86 3.58 -1.11", "Se -3.68 3.59 -0.88", "Ge -1.75 -3.82 -0.74", "Ge -3.68 -1.74 1.80", "Ge -5.35 0.80 -0.84", "Ge 0.20 3.18 1.87", "Ge 5.71 0.56 -1.24", "Ge 3.90 -1.49 1.34", "Ge 3.84 2.97 1.32"], "next_states_found": [{"higher_by_eV": {"HSE06": 0.19}, "net_spin_μB": 0, "structure": "One Sn lies 0.07 Å outwards and 0.24 Å sideways from a site of Ge, with 2 Se at 2.79 Å. A site of Se is empty, and around it Ge–Ge is 2.96 Å, against 3.80 Å in the perfect sheet. The two sites are 2.53 Å apart. The sheet bends by 0.3 Å across the cell."}, {"higher_by_eV": {"HSE06": 0.21}, "net_spin_μB": 0, "structure": "One Ge lies 0.19 Å inwards and 1.29 Å sideways from a site of Ge, with 2 Se at 2.51 and 2.80 Å and 1 Ge at 2.67 Å. One Sn lies 0.30 Å outwards and 0.14 Å sideways from a site of Ge, with 2 Se at 2.75 and 2.80 Å and 1 Ge at 3.11 Å. A site of Se is empty. The sheet bends by 0.3 Å across the cell."}]}, {"charge": -1, "method": "HSE06", "net_spin_μB": 1, "structure": "One Ge lies 0.07 Å inwards and 0.85 Å sideways from a site of Se, with 1 Se at 2.60 Å, 1 Ge at 2.63 Å and 1 Sn at 2.88 Å. One Sn lies 0.18 Å outwards and 0.13 Å sideways from a site of Ge, with 2 Se at 2.81 Å and 1 Ge at 2.88 Å. A site of Ge is empty, and around it Se–Se is 3.86 Å, against 3.79 Å in the perfect sheet. The sheet bends by 0.3 Å across the cell.", "largest_moments_μB": ["Ge 0.36", "Ge 0.22"], "Bader_charges_e": ["Ge +0.16", "Sn +0.57"], "one_electron_levels_in_the_gap_eV": {"HSE06": ["0.11: up, filled, 45% on Ge, 34% on Se, 22% on Sn", "0.55: up, filled, 59% on Ge, 34% on Se, 8% on Sn", "0.22: down, filled, 47% on Ge, 28% on Sn, 25% on Se", "1.46: down, empty, 64% on Ge, 29% on Se, 6% on Sn"], "r²SCAN+rVV10 with spin–orbit coupling": ["0.15: filled", "0.25: filled", "0.53: filled", "1.18: empty"]}, "charge_correction_eV": 0.6, "nearest_atoms": ["Ge -0.17 -0.10 -0.91", "Sn -0.87 -1.03 1.71", "Se 0.82 1.51 0.88", "Ge -2.54 1.00 -0.67", "Se -2.83 -3.03 1.49", "Se 1.14 -3.01 1.60", "Se 3.02 -0.99 -1.06", "Ge 0.95 -3.29 -0.86", "Se 2.87 3.93 -1.29", "Ge -2.74 -3.43 -0.97", "Se -0.95 3.99 -1.02", "Se -2.83 1.92 1.61", "Ge 2.75 3.20 1.10", "Se -4.54 -0.57 -0.82", "Ge 4.78 0.80 -1.31", "Ge -4.67 -1.29 1.60"], "next_states_found": [{"higher_by_eV": {"HSE06": 0.23}, "net_spin_μB": 1, "structure": "One Ge lies 1.17 Å inwards and 1.20 Å sideways from a site of Ge, with 1 Ge at 2.53 Å, 2 Se at 2.54 Å and 1 Sn at 2.78 Å. One Ge lies 0.17 Å outwards and 1.19 Å sideways from a site of Ge, with 1 Ge at 2.53 Å and 1 Se at 2.53 Å. From it, that site's other neighbours are 1 Se at 3.52 Å. One Sn lies 0.75 Å outwards and 0.25 Å sideways from a site of Ge, with 2 Se at 2.75 Å and 1 Ge at 2.78 Å. A site of Se is empty. The sheet bends by 0.5 Å across the cell."}]}, {"charge": -2, "method": "HSE06", "net_spin_μB": 0, "structure": "One Ge lies 0.45 Å sideways from a site of Se, with 1 Ge at 2.63 Å, 1 Se at 2.69 Å and 1 Sn at 2.82 Å. One Sn lies 0.15 Å outwards and 0.10 Å sideways from a site of Ge, with 1 Ge at 2.82 Å and 2 Se at 2.82 and 2.84 Å. A site of Ge is empty, and around it Se–Se is 3.74 Å, against 3.79 Å in the perfect sheet. The sheet bends by 0.5 Å across the cell.", "Bader_charges_e": ["Ge -0.05", "Sn +0.54"], "one_electron_levels_in_the_gap_eV": {"HSE06": ["0.39: filled, 47% on Ge, 31% on Sn, 22% on Se", "0.62: filled, 67% on Ge, 31% on Se"], "r²SCAN+rVV10 with spin–orbit coupling": ["0.51 (×2): filled", "0.66 (×2): filled"]}, "charge_correction_eV": 2.33, "nearest_atoms": ["Ge -0.36 -0.28 -1.07", "Sn -0.78 -0.96 1.63", "Se 0.87 1.46 0.57", "Ge -2.60 1.11 -1.08", "Se -2.80 -2.93 1.64", "Se 1.30 -2.90 1.73", "Ge 0.95 -2.94 -0.73", "Se 3.18 -1.00 -1.04", "Se 2.97 4.02 -1.44", "Ge 2.75 3.18 0.92", "Ge -2.64 -3.23 -0.81", "Se -0.85 4.08 -1.23", "Se -2.75 1.94 1.31", "Ge -0.66 3.37 1.22", "Ge 4.89 0.82 -1.35", "Se -4.54 -0.61 -0.88", "Ge -4.63 -1.15 1.58"]}], "lowest_neutral_shapes_of_the_search": [{"method": "r²SCAN+rVV10, roughly, in the small cell", "above_the_lowest_eV": 0.0, "net_spin_μB": 0, "structure": "One Ge lies 1.09 Å inwards and 1.11 Å sideways from a site of Ge, with 2 Se at 2.48 and 2.52 Å, 1 Ge at 2.61 Å and 1 Sn at 2.80 Å. One Ge lies 0.15 Å outwards and 1.18 Å sideways from a site of Ge, with 2 Se at 2.53 and 2.66 Å and 1 Ge at 2.61 Å. From it, that site's other neighbours are 1 Se at 3.71 Å. One Sn lies 0.60 Å outwards and 0.17 Å sideways from a site of Ge, with 2 Se at 2.71 Å and 1 Ge at 2.80 Å. A site of Se is empty. The sheet bends by 0.2 Å across the cell."}, {"method": "r²SCAN+rVV10, roughly, in the small cell", "above_the_lowest_eV": 0.08, "net_spin_μB": 0, "structure": "One Sn lies 0.29 Å sideways from a site of Ge, with 2 Se at 2.79 Å. A site of Se is empty, and around it Ge–Ge is 3.00 Å, against 3.77 Å in the perfect sheet. The two sites are 2.53 Å apart."}], "run_times": ["r²SCAN+rVV10 single point in our DFT code (48 atoms): 20 s on 4 vCPUs (AMD EPYC).", "r²SCAN+rVV10 rough relaxations of the search, up to eight in turn, in our DFT code, 17 runs (47 atoms): 97 to 1,866 s each on 4 vCPUs (AMD EPYC 9755).", "relaxations with a learned potential, and not DFT (47 atoms): 5 s on one shared H100.", "r²SCAN+rVV10 single point in our DFT code, 7 runs (99 to 100 atoms): 39 to 185 s each on 16 vCPUs (AMD EPYC, AMD EPYC 9755).", "r²SCAN+rVV10 relaxation in our DFT code, 8 runs (99 atoms): 201 to 858 s each on 16 vCPUs (AMD EPYC 9755).", "HSE06 single point in our DFT code (100 atoms): 10 s on one H200.", "HSE06 relaxation in our DFT code, 17 runs (99 atoms): 12 to 42 s each on one H100.", "HSE06 search for a lower electronic state in our DFT code, 5 runs (99 atoms): 37 to 43 s each on one H100.", "r²SCAN+rVV10 search for a lower electronic state in our DFT code, 5 runs (99 atoms): 286 to 449 s each on 16 vCPUs (AMD EPYC 9755).", "screened hybrid single point in our DFT code (100 atoms): 30 s on one H200.", "screened hybrid single point with a search for a lower electronic state in our DFT code, 5 runs (99 atoms): 44 to 111 s each on one H100.", "rev-vdW-DF2 single point in our DFT code (100 atoms): 35 s on 16 vCPUs (AMD EPYC).", "rev-vdW-DF2 relaxation with a search for a lower electronic state in our DFT code, 5 runs (99 atoms): 186 to 577 s each on 16 vCPUs (AMD EPYC 9755).", "r²SCAN+rVV10 spin–orbit single point in our DFT code (100 atoms): 13 s on one H200.", "r²SCAN+rVV10 spin–orbit single point with a search for a lower electronic state in our DFT code, 5 runs (99 atoms): 13 to 33 s each on one H100."]}